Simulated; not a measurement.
{"formula": "Na2AuSb", "space_group": "Cmcm", "property": "point defect", "of": {"defect": "Cr on Na's site"}, "method": {"name": "r²SCAN+rVV10 supercell at one k-point, searched from several starting structures in PBEsol, corrected for its size, and set against HSE06's band edges", "program": "VASP 6.6.1, with our DFT code for the band edges and the permittivity, and pydefect 0.10.1 for the correction", "known_error": "Twenty-nine levels of Ti to Cu, nearly all in tetrahedral semiconductors, were 0.2 eV from measured ones on average, but both in gaps of over 3.5 eV were 0.8 too high; formation energies were 0.5 eV off for Schottky and Frenkel pairs, nearly all in halides, and a like calculation of neutral oxygen vacancies was 0.8 eV off."}, "notes": ["Charges from +5 to −3 were calculated, in a supercell of 48 atoms whose images lie 10.9 Å apart. There, at one mean-value k-point, away from Γ, VASP relaxed 51 defect structures with PBEsol, and then, with r²SCAN+rVV10, the best at each charge that the defect held. A relaxation stops, often at its first step in the second functional, once it is predicted to gain under 4 meV more in the first or 8 meV in the second, and that gain is counted. One that runs out of steps may have up to 50 meV left. The size correction (after Kumagai and Oba) uses a static permittivity of 11 to 29 by axis.", "Where Cr has a partly filled d or f shell, its levels are less sure, since r²SCAN misplaces such a shell.", "Only the nearest neighbours are listed, so longer bonds may be left out.", "The remaining notes are on the crystal's structure and ground state.", "Without spin–orbit coupling, a narrow gap in r²SCAN+rVV10 of a compound of Sb, Te, Hg or Tl can be too wide as well as too narrow.", "With spin–orbit coupling a gap in r²SCAN+rVV10 is usually too narrow, so it needn't be nearer the real one than the gap without."], "values": {"host_band_gap_eV": 0.67, "stable_charges": [1, 0], "transition_levels": [{"charges": "+1/0", "above_valence_band_eV": 0.23, "below_conduction_band_eV": 0.44}], "formation_energy_with_fermi_level_at_valence_band_top_eV": {"+2": 1.27, "+1": 0.96, "0": 1.18}, "formation_energy_with_fermi_level_in_mid_gap_eV": 1.18, "growth_for_these_energies": {"favours_the_defect": "most", "chemical_potentials_from_elements_at_0_K_eV": {"Cr": 0.0, "Na": -0.74}, "in_equilibrium_with": ["solid CrAu (structure by analogy)", "solid CrSb from the Materials Project"]}, "unpaired_electrons": {"+1": 4, "0": 5}, "capture_of_a_carrier": {"charge_before": 1, "captures": "electron", "zero_phonon_line_eV": 0.44, "relaxation_energy_eV": 0.14, "mean_phonon_energy_meV": 11, "huang_rhys_factor": 12.7, "classical_barrier_to_nonradiative_capture_eV": 0.15, "emission_peak_if_radiative_eV": 0.3, "emission_width_at_300_K_eV": 0.2}}, "structure": {"cell": {"a": 9.181, "b": 7.519, "c": 5.82}, "sites": [["Na", "8g", 0.1784, 0.3365, 0.25], ["Au", "4a", 0, 0, 0], ["Sb", "4c", 0, 0.7019, 0.25]], "relaxed_in": "r²SCAN+rVV10", "starting_structure": "a measured one from the Crystallography Open Database"}, "ground_state": {"method": "r²SCAN+rVV10", "program": "our DFT code", "energy_above_hull_meV_per_atom": 0, "magnetic_order": "none"}, "notes_on_the_results": {"notes": ["Aligned by the mean electrostatic potential, HSE06's valence-band top lies 0.19 eV below r²SCAN+rVV10's, and its conduction-band bottom 0.02 eV below r²SCAN+rVV10's, whose gap is 0.49 eV with the supercell's settings. These values leave out spin–orbit coupling, which narrows the ground state's gap by 0.15 eV. Unless it is said below, a deep level stays put while those edges move, so its depth changes by that edge's shift.", "At a charge of +1, with four unpaired electrons and 93% of the atoms' spin on one Cr, it has 4 Sb at 2.96 to 3.13 Å, 3 Na at 3.20 to 3.59 Å and 4 Au at 3.28 to 3.61 Å, where Na had 4 Sb at 3.12 to 3.35 Å, 3 Na at 3.28 to 3.45 Å and 4 Au at 3.35 to 3.51 Å. At a charge of 0, with five unpaired electrons and 95% of the atoms' spin on one Cr, it has 4 Sb at 3.00 to 3.23 Å, 4 Au at 3.10 to 3.71 Å and 3 Na at 3.19 to 3.47 Å, where Na had 4 Sb at 3.12 to 3.35 Å, 3 Na at 3.28 to 3.45 Å and 4 Au at 3.35 to 3.51 Å.", "At a charge of +1 the defect can capture an electron from the conduction-band bottom, which frees 0.44 eV. The atoms then move, by 4.3 amu^½ Å in mass-weighted distance, and give 0.14 eV to phonons, so the emission peaks at 0.30 eV. Of that relaxation, 0.05 eV is the correction for the cell's size, mostly for the ions' polarisation beyond it. The motion and its forces are only those within the cell. By the forces that set off that motion, the phonons' mean energy is 11 meV, and so the Huang–Rhys factor is 13. That makes the band 0.09 eV wide at half its height in the cold, and 0.20 eV at 300 K. The two states' parabolas cross 0.15 eV up, which is the classical barrier to capture without light. Any error in HSE06's gap passes into these energies. Stiff modes rule the phonons' mean energy, so the Huang–Rhys factor is a lower bound. This isn't the light of a transition within Cr's own d or f shells, which wasn't calculated. In our tests in GaN, this method's emission peaks were 0.15 to 0.9 eV too low.", "With the Fermi level at the valence-band top, the formation energy is 4.18 eV at a charge of +5, 3.07 eV at +4, 1.99 eV at +3, 5.68 eV at −2 and 9.13 eV at −3. By these runs those charges are never stable, and in a larger cell the defect may not keep them."]}, "run_times": {"this_property": ["Our DFT code, r²SCAN single point, 2 runs (8 atoms): 9 s (48 k-points) and 17 s (192 k-points) on 4 vCPUs (Intel Xeon).", "Our DFT code, r²SCAN single point with band energies, 2 runs (8 atoms, 120 k-points): 19 s (bands at 64 k-points) and 23 s (bands at 118 k-points) on 4 vCPUs (AMD EPYC).", "Our DFT code, HSE06 single point with band energies (8 atoms, 105 k-points, bands at 7 k-points): 1.9 min on 16 vCPUs (AMD EPYC).", "Our DFT code, r²SCAN single point with band energies (8 atoms, 108 k-points, bands at 4 k-points): 11 s on 4 vCPUs (AMD EPYC).", "Our DFT code, r²SCAN DFPT Γ-point phonons, permittivity and Born charges with their ground state (8 atoms, 192 k-points, 1,200-point k-mesh for the density and further k-points of its own for the field's response): 1.8 min on 16 vCPUs (AMD EPYC).", "pydefect, finite-size charge corrections, 61 runs: 2 to 5 s each on 4 vCPUs, summing to 3.0 min.", "Its runs, timed or not, include those on the perfect crystal, and any on an element, but not those behind its hull of competing phases."]}}